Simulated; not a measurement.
{"formula": "Fe4Rh15Ir", "space_group": "P4/mmm", "property": "Mössbauer parameters", "of": {"nucleus": "193Ir"}, "method": {"name": "r²SCAN", "program": "dft", "known_error": "These runs use the DFT code's usual PAW data, as the ground state did."}, "notes": ["The hyperfine field rests on the calculated magnetic order, leaves out its orbital and dipolar parts, which can be as large, and isn't given as a value. It has hardly been tested at this nucleus, and may be several times off.", "Spin–orbit coupling is left out, which can move the gradients at and beside Ir. In our tests it moved some heavy elements' by next to nothing, and Bi's in Bi₂Se₃ by over half.", "The gradients are those of the magnetic state, whose order, uneven filling of the orbitals or slight distortion can give a site a gradient or an asymmetry that the structure's symmetry forbids.", "The remaining notes are on the crystal's structure and ground state.", "r²SCAN puts the magnetic metals Cr, Fe and Co too low in energy beside many of their compounds, so one that has been made can seem unstable, most of all where that element is among its competing phases.", "r²SCAN can give a metal moments that are too large, or that the real one lacks, and can choose the wrong order."], "values": {"sites": {"Ir": {"isomer_shift_mm_per_s": 0.73, "quadrupole_splitting_mm_per_s": -0.46, "Vzz_1e21_V_per_m2": -2.95, "asymmetry": 0, "Vzz_axis": "along c", "contact_hyperfine_field_T": null}}}, "structure": {"cell": {"a": 3.786, "c": 18.908}, "sites": [["Fe", "2g", 0, 0, 0.2035], ["Fe", "2g", 0, 0, 0.4005], ["Rh", "1c", 0.5, 0.5, 0], ["Rh", "2e", 0, 0.5, 0.5], ["Rh", "2h", 0.5, 0.5, 0.201], ["Rh", "2h", 0.5, 0.5, 0.4002], ["Rh", "4i", 0, 0.5, 0.1005], ["Rh", "4i", 0, 0.5, 0.3006], ["Ir", "1a", 0, 0, 0]], "relaxed_in": "r²SCAN", "starting_structure": "a calculated one from the Alexandria database"}, "ground_state": {"method": "r²SCAN", "program": "dft", "energy_above_hull_meV_per_atom": 21, "magnetic_order": "antiferromagnetic"}, "notes_on_the_results": {"notes": ["The parameters are for atoms at rest. Velocities are for the γ ray of 73 keV. The splitting has the sign of eQVzz, for the ground level's tabulated quadrupole moment Q of +751 mb (Stone, IAEA, INDC(NDS)-0833, 2021).", "At Ir, a coarser mesh of k-points changes the quadrupole splitting by 0.03 mm/s.", "At Ir the calculation gives a contact hyperfine field of zero.", "By Löwdin's projections in the DFT code, Ir's d orbitals hold 7.82 electrons, and dxy + dx²−y² − (dxz + dyz)/2 − dz² is −0.02, with z along the axis of Vzz. These counts move charge from anions to cations, so they compare only between sites with like neighbours, and to about 0.03 electron. A positive imbalance makes Vzz more positive, but uneven p orbitals, which aren't counted, often outweigh it.", "The isomer shift is against Ir metal, from the density at the nucleus by a straight line that is fitted to the measured shifts of 7 sites. So few sites make the known error itself unsure, and five of them are complex ions, which we calculated in salts of our own choice."]}, "run_times": {"this_property": ["r²SCAN single point with electric field gradients (40 atoms, 196 k-points, spin-polarised): 3.5 min on 16 vCPUs (Intel Xeon).", "r²SCAN single point with electric field gradients on a coarser k-mesh as a check (40 atoms, 128 k-points, spin-polarised): 3.3 min on 16 vCPUs (Intel Xeon).", "r²SCAN single point (40 atoms, 392 k-points, spin-polarised): 17 min on 16 vCPUs (Intel Xeon).", "Together these used 6.4 vCPU-hours."]}}